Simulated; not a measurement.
{"material": "amorphous SiO₂/largely crystalline HfO₂ with an oxide layer of 75% Mo and 25% Ti", "family": "dipole layers between amorphous silica and largely crystalline hafnia", "design": {"dopant": "Mo", "codopant": "Ti", "share": 25}, "added_cations_1e14_per_cm2": {"Mo": 5.44, "Ti": 1.81}, "method": "Learned potentials made this structure. NEP89 quenched the two films, and PET-MAD relaxed them, and then, with every mass set to 25 u, melted the middle of the stack at 5000 K, held it at 3200 K for 4.5 ps, cooled it to 1400 K in 9 ps and then to 100 K, and relaxed it. r²SCAN at 500 eV (PAW, Γ point, dipole correction) then relaxed it for up to 12 steps, towards 0.12 eV/Å. Atoms tagged 0 stayed where the potentials put them, and those tagged 2 moved as one body. The undoped stacks' and crystalline oxides' values were calculated beforehand in the DFT code, with the same PAW files. A threshold shift is the vacuum step of a blank, which is the same stack with a layer of HfO₂, less this stack's.", "check_against_measurements": "This method missed its check: for six elements, differences between mean shifts were 0.32 V off, where 0.25 was allowed and predicting no change gives 0.44. That supports a large change's direction, and not its size. The other quantities are unchecked. No measured shift was compared for Mo. Measured with Ti alone, in other stacks: about +0.25 V for 1 nm of its oxide (Maeng et al., Applied Physics Letters 96, 082905, 2010).", "limits": "There is no silicon channel, gate metal or fixed charge, and the layer was put at the interface by hand. The potentials have no explicit long-range electrostatics. PET-MAD's energies favour large dipoles more than r²SCAN's do, so it probably exaggerates differences between layers. The slab's free faces can set its gap. The melt's height is fixed by an assumed volume for each oxide, which the added thickness mostly repeats.", "note": "This is one small glass. Its step scatters from glass to glass by 0.6 to 1.2 V, depending on the layer, so only the mean of many is a prediction. A state's shares are as the DFT code divides it among the atoms, and another division would give other shares.", "zero_of_the_shifts": "The blank only adds HfO₂ to HfO₂, which should shift nothing, yet its vacuum step lies 0.26 ± 0.05 V from that of the stack with no layer, for an unknown cause. So the zero of these shifts is unsure by about that much, and those from the blank were mostly more negative than the measured ones.", "threshold_shift_of_all_cells_V": {"mean": -0.298, "standard_error": 0.073, "cells": 119, "mean_from_the_stack_with_no_layer": -0.015}, "r2SCAN": {"vacuum_step_hafnia_less_silica_eV": -1.84, "slab_gap_eV": 2.505, "highest_filled_state_shares": {"O": 0.95, "Si": 0.0, "Hf": 0.05, "Mo": 0.0, "Ti": 0.0}, "lowest_empty_state_shares": {"O": 0.35, "Si": 0.0, "Hf": 0.03, "Mo": 0.55, "Ti": 0.07}, "threshold_shift_V": 0.412, "largest_force_left_eV_per_angstrom": 0.995, "dopants": {"Mo": {"effective_coordination_number": 4.05, "oxygen_bond_angstrom": 1.791, "share_of_its_oxygens_on_Si": 0.12, "share_of_its_oxygens_on_Hf": 0.56}, "Ti": {"effective_coordination_number": 4.34, "oxygen_bond_angstrom": 1.888, "share_of_its_oxygens_on_Si": 0.2, "share_of_its_oxygens_on_Hf": 0.6}}, "Si_O_Si_bridges": 45, "oxygens_on_one_Si": 6, "O_O_bonds": 0}, "structure_from_the_learned_potentials": {"cell_angstrom": [10.5, 10.5, 30.0], "elements": "O Si Si Si O O O Si O O O Si Si O Si O Si Si Si O Si O O Si O O O Si Si O O O O O Si O O Si O O Si O O O O Si O O Si O O O O Si O Si O O O Si Si O O Si O O O O O O O O O O O O O O O Hf O O O Hf O O O Hf O O Hf O Hf O O O O Hf O O O Hf O O Hf O O Hf Hf Hf O O O Hf O Hf O O O O O Hf Hf Hf Hf O O O Hf Hf O O Hf O O O Hf Hf Hf O Hf O O O O O O O O O Mo O O O O Ti O O Mo Mo O O O O Mo O Ti Mo Mo O O O O O", "tags": "001111000001101110010001101001100011101001111100110101001111100011011110122121111112121212212111211222211221211221212212121221111222122211212221111111111111111111111111111111", "positions_angstrom": [[3.377, 3.662, 5.696], [4.443, 4.417, 6.68], [7.424, 6.887, 8.657], [4.001, 1.295, 12.586], [7.441, 7.403, 12.883], [1.607, 6.449, 11.692], [4.053, 10.207, 8.144], [3.452, 9.07, 7.142], [10.32, 10.194, 5.509], [0.429, 7.787, 6.792], [9.6, 4.135, 7.007], [3.449, 9.163, 11.784], [5.099, 10.453, 9.313], [0.727, 4.237, 5.052], [6.092, 2.385, 10.684], [5.474, 1.52, 9.445], [0.831, 7.76, 11.142], [1.226, 7.245, 8.141], [0.24, 4.218, 8.126], [0.225, 7.968, 16.264], [5.361, 7.169, 6.624], [0.87, 9.965, 7.964], [9.397, 2.346, 5.018], [6.984, 8.401, 14.089], [0.983, 1.292, 9.608], [4.699, 8.564, 6.237], [7.741, 2.611, 10.662], [9.644, 3.925, 5.42], [10.428, 0.563, 8.639], [1.818, 9.033, 11.523], [9.098, 0.104, 9.38], [4.219, 6.012, 6.557], [7.773, 5.666, 7.651], [6.551, 6.678, 5.632], [1.52, 2.255, 10.783], [5.197, 3.738, 10.57], [9.902, 3.884, 9.483], [0.819, 9.331, 6.464], [3.977, 2.371, 13.774], [2.749, 7.837, 7.979], [1.814, 3.294, 5.898], [8.398, 8.194, 8.479], [2.644, 1.53, 11.691], [3.036, 1.357, 16.104], [5.503, 1.521, 11.943], [3.214, 6.226, 11.743], [6.019, 4.172, 6.287], [0.948, 5.666, 8.237], [7.965, 9.476, 9.389], [6.532, 9.89, 8.848], [9.992, 1.498, 7.386], [9.812, 7.651, 11.726], [1.41, 1.772, 5.488], [3.84, 4.191, 9.78], [2.364, 9.515, 6.013], [7.235, 5.285, 6.142], [3.93, 7.643, 12.106], [2.403, 3.495, 10.169], [0.65, 7.796, 9.546], [9.245, 3.387, 10.907], [8.208, 7.586, 11.447], [4.112, 3.984, 8.204], [5.928, 7.349, 8.152], [10.37, 1.303, 5.804], [7.642, 6.56, 10.269], [0.093, 2.622, 11.528], [1.483, 3.366, 7.496], [5.183, 6.928, 17.512], [4.381, 9.709, 10.562], [8.872, 4.489, 12.023], [3.683, 5.736, 10.265], [8.346, 4.826, 5.025], [8.618, 6.644, 21.301], [3.38, 5.378, 23.164], [10.378, 0.128, 23.161], [0.695, 5.348, 16.985], [6.878, 7.906, 22.974], [10.43, 6.4, 19.334], [9.209, 5.437, 14.864], [3.169, 8.014, 20.848], [5.1, 7.211, 21.105], [1.491, 1.432, 21.338], [1.327, 9.071, 20.441], [10.379, 3.904, 24.55], [9.768, 10.488, 14.971], [8.627, 2.611, 24.921], [8.64, 3.922, 20.686], [1.629, 1.241, 23.444], [4.764, 9.985, 17.524], [5.128, 7.863, 24.929], [3.38, 3.903, 24.546], [8.585, 1.4, 21.303], [5.13, 1.24, 23.444], [1.631, 6.742, 21.433], [3.163, 6.634, 19.374], [6.978, 6.756, 19.414], [3.377, 2.652, 22.96], [6.769, 2.981, 20.886], [3.007, 6.502, 15.832], [1.633, 5.051, 24.98], [3.379, 0.125, 23.158], [8.629, 6.496, 23.461], [1.628, 2.61, 24.914], [8.687, 6.393, 17.377], [8.556, 0.212, 19.583], [8.629, 10.307, 24.978], [10.38, 5.38, 23.168], [7.051, 8.085, 20.877], [10.378, 9.16, 24.556], [8.023, 4.155, 13.789], [5.485, 4.46, 20.898], [5.129, 2.61, 24.916], [10.371, 2.656, 22.963], [10.422, 7.7, 20.887], [5.129, 5.05, 24.979], [5.173, 0.64, 19.294], [10.37, 7.907, 22.975], [8.626, 7.864, 24.936], [8.954, 9.324, 17.994], [6.878, 2.654, 22.961], [10.35, 3.063, 15.598], [8.628, 1.244, 23.446], [8.552, 5.441, 19.341], [5.131, 6.492, 23.457], [6.88, 3.903, 24.549], [5.391, 1.491, 21.12], [6.621, 9.722, 19.785], [3.596, 3.842, 15.778], [1.869, 0.372, 19.689], [3.379, 9.159, 24.553], [6.881, 5.379, 23.166], [1.63, 10.306, 24.975], [10.361, 2.634, 20.855], [5.128, 10.306, 24.976], [1.626, 7.864, 24.928], [8.631, 5.052, 24.982], [5.134, 5.722, 19.408], [1.714, 5.192, 18.789], [6.879, 9.158, 24.555], [1.018, 4.063, 20.184], [1.629, 6.493, 23.458], [6.88, 0.126, 23.161], [3.377, 7.904, 22.972], [9.102, 3.854, 18.012], [7.662, 1.152, 16.346], [7.991, 8.211, 15.361], [8.904, 9.13, 20.777], [3.818, 10.218, 12.972], [5.501, 8.128, 14.615], [7.179, 10.005, 13.805], [9.137, 8.018, 16.776], [7.175, 1.72, 19.098], [10.379, 1.14, 19.358], [6.157, 4.054, 13.263], [7.78, 9.064, 10.943], [4.518, 4.104, 13.989], [3.168, 9.016, 15.464], [7.623, 3.757, 15.912], [9.773, 4.471, 16.33], [4.642, 6.916, 15.836], [8.417, 2.168, 13.716], [6.705, 4.375, 18.656], [5.407, 5.455, 15.203], [3.757, 4.423, 18.465], [8.263, 0.714, 14.749], [1.725, 3.233, 17.741], [7.064, 2.992, 17.463], [3.183, 10.167, 16.714], [3.386, 2.948, 17.263], [1.808, 9.873, 17.816], [3.33, 1.483, 18.791], [3.742, 9.843, 20.159], [3.543, 5.133, 12.886], [5.31, 2.371, 17.504]]}, "structure_after_r2SCAN": {"cell_angstrom": [10.5, 10.5, 30.0], "elements": "O Si Si Si O O O Si O O O Si Si O Si O Si Si Si O Si O O Si O O O Si Si O O O O O Si O O Si O O Si O O O O Si O O Si O O O O Si O Si O O O Si Si O O Si O O O O O O O O O O O O O O O Hf O O O Hf O O O Hf O O Hf O Hf O O O O Hf O O O Hf O O Hf O O Hf Hf Hf O O O Hf O Hf O O O O O Hf Hf Hf Hf O O O Hf Hf O O Hf O O O Hf Hf Hf O Hf O O O O O O O O O Mo O O O O Ti O O Mo Mo O O O O Mo O Ti Mo Mo O O O O O", "tags": "001111000001101110010001101001100011101001111100110101001111100011011110122121111112121212212111211222211221211221212212121221111222122211212221111111111111111111111111111111", "positions_angstrom": [[3.377, 3.662, 5.696], [4.443, 4.417, 6.68], [7.426, 6.886, 8.651], [3.943, 1.295, 12.591], [7.63, 7.274, 12.893], [1.754, 6.397, 11.712], [4.053, 10.207, 8.144], [3.452, 9.07, 7.142], [10.32, 10.194, 5.509], [0.429, 7.787, 6.792], [9.6, 4.135, 7.007], [3.47, 9.163, 11.845], [5.08, 10.445, 9.344], [0.727, 4.237, 5.052], [6.086, 2.364, 10.725], [5.502, 1.501, 9.46], [0.934, 7.684, 11.169], [1.226, 7.245, 8.141], [0.24, 4.218, 8.126], [0.72, 7.786, 16.32], [5.361, 7.169, 6.624], [0.87, 9.965, 7.964], [9.397, 2.346, 5.018], [7.449, 8.304, 14.131], [0.972, 1.337, 9.587], [4.699, 8.564, 6.237], [7.738, 2.597, 10.687], [9.644, 3.925, 5.42], [10.428, 0.563, 8.639], [1.853, 8.981, 11.596], [9.097, 0.107, 9.384], [4.219, 6.012, 6.557], [7.773, 5.666, 7.651], [6.551, 6.678, 5.632], [1.513, 2.284, 10.777], [5.196, 3.71, 10.585], [9.893, 3.906, 9.506], [0.819, 9.331, 6.464], [3.84, 2.419, 13.752], [2.749, 7.837, 7.979], [1.814, 3.294, 5.898], [8.401, 8.196, 8.479], [2.608, 1.49, 11.666], [3.838, 0.858, 16.216], [5.447, 1.472, 11.951], [3.377, 6.226, 11.74], [6.019, 4.172, 6.287], [0.948, 5.666, 8.237], [7.994, 9.452, 9.438], [6.518, 9.817, 8.994], [9.992, 1.498, 7.386], [9.926, 7.504, 11.745], [1.41, 1.772, 5.488], [3.862, 4.199, 9.782], [2.364, 9.515, 6.013], [7.235, 5.285, 6.142], [4.038, 7.667, 12.139], [2.417, 3.527, 10.195], [0.709, 7.777, 9.576], [9.232, 3.389, 10.94], [8.336, 7.49, 11.433], [4.112, 3.984, 8.204], [5.928, 7.349, 8.152], [10.37, 1.303, 5.804], [7.69, 6.52, 10.251], [0.092, 2.639, 11.542], [1.483, 3.366, 7.496], [5.557, 6.414, 17.42], [4.32, 9.75, 10.593], [8.834, 4.457, 12.096], [3.784, 5.766, 10.229], [8.346, 4.826, 5.025], [9.13, 6.332, 21.399], [3.937, 5.093, 23.293], [10.936, -0.158, 23.29], [1.135, 5.073, 17.055], [7.435, 7.62, 23.102], [10.955, 6.026, 19.457], [9.615, 5.234, 14.89], [3.699, 7.679, 20.949], [5.64, 6.886, 21.203], [2.048, 1.121, 21.468], [1.859, 8.716, 20.519], [10.936, 3.619, 24.678], [10.227, 10.529, 14.763], [9.185, 2.325, 25.05], [9.225, 3.642, 20.734], [2.186, 0.955, 23.572], [5.364, 9.553, 17.778], [5.685, 7.577, 25.058], [3.937, 3.617, 24.675], [9.163, 1.107, 21.436], [5.688, 0.954, 23.572], [2.18, 6.42, 21.563], [3.69, 6.311, 19.447], [7.489, 6.523, 19.461], [3.935, 2.366, 23.089], [7.402, 2.668, 21.041], [3.679, 5.789, 15.388], [2.19, 4.765, 25.109], [3.936, -0.161, 23.286], [9.186, 6.211, 23.59], [2.185, 2.325, 25.043], [9.179, 6.218, 17.448], [9.111, -0.085, 19.674], [9.186, 10.022, 25.106], [10.937, 5.095, 23.297], [7.586, 7.784, 20.978], [10.935, 8.874, 24.685], [8.033, 4.203, 13.893], [6.188, 4.189, 20.901], [5.686, 2.324, 25.044], [10.929, 2.37, 23.091], [10.969, 7.331, 21.002], [5.687, 4.764, 25.108], [5.734, 0.385, 19.467], [10.927, 7.621, 23.103], [9.183, 7.578, 25.064], [9.381, 9.148, 17.968], [7.435, 2.368, 23.09], [10.838, 2.854, 15.591], [9.186, 0.958, 23.575], [9.056, 5.169, 19.389], [5.688, 6.206, 23.586], [7.438, 3.617, 24.678], [5.943, 1.247, 21.269], [7.179, 9.483, 19.973], [4.668, 3.411, 15.957], [2.434, 0.047, 19.83], [3.936, 8.873, 24.681], [7.438, 5.093, 23.294], [2.187, 10.02, 25.103], [10.923, 2.31, 20.963], [5.685, 10.02, 25.104], [2.183, 7.578, 25.056], [9.188, 4.766, 25.11], [5.662, 5.42, 19.456], [2.258, 4.818, 18.774], [7.436, 8.872, 24.684], [1.586, 3.658, 20.132], [2.186, 6.207, 23.586], [7.437, -0.16, 23.29], [3.934, 7.618, 23.101], [9.566, 3.561, 18.035], [8.181, 0.969, 16.389], [8.617, 8.05, 15.262], [9.476, 8.784, 20.797], [3.801, 10.221, 13.044], [6.04, 8.054, 14.826], [7.596, 9.907, 13.848], [9.619, 7.817, 16.786], [7.808, 1.468, 19.252], [10.945, 0.83, 19.484], [6.248, 3.611, 13.229], [7.936, 8.994, 10.986], [4.704, 4.011, 14.002], [3.824, 8.3, 15.817], [8.086, 3.594, 16.0], [10.208, 4.24, 16.293], [5.172, 6.593, 15.702], [8.622, 2.217, 13.786], [7.195, 4.17, 18.599], [6.286, 5.416, 14.904], [4.301, 4.032, 18.608], [8.674, 0.683, 14.712], [2.388, 2.929, 17.578], [7.69, 2.755, 17.562], [3.845, 9.682, 16.882], [4.088, 2.556, 17.355], [2.434, 9.534, 17.949], [3.846, 1.18, 18.899], [4.26, 9.558, 20.352], [3.862, 5.129, 12.818], [5.909, 1.957, 17.842]]}, "run_times": ["melt and quench of 2 cells with the learned potential PET-MAD, 64 runs (174 atoms): 2,381 to 6,620 s each on 4 vCPUs (AMD EPYC, Intel Xeon).", "r²SCAN relaxation, 127 runs (174 atoms): 99 to 1,526 s each on 16 vCPUs (AMD EPYC, Intel Xeon).", "HSE06 single point, 4 runs (174 atoms): 614 to 946 s each on 16 vCPUs (AMD EPYC, Intel Xeon)."]}